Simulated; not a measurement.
{"formula": "KCeSe4", "space_group": "P4/nbm", "property": "electric field gradients and quadrupole couplings", "method": {"name": "r²SCAN+rVV10", "program": "dft", "known_error": "In our tests on 74 crystals, none a known magnet or with a U, 83 quadrupole couplings lay typically 10% from the measured ones, but small ones can be far off, and in four salts with nearly degenerate d orbitals Fe's Mössbauer splittings were mostly 1.6 to 3 times too large."}, "notes": ["The gradients are for atoms at rest. Vzz is the tensor's principal value of largest size. A coupling is the size of eQVzz/h, for the isotope's tabulated quadrupole moment Q (Stone, IAEA, INDC(NDS)-0833, 2021).", "Spin–orbit coupling is left out, which can move the gradients at and beside Ce. In our tests it moved some heavy elements' by next to nothing, and Bi's in Bi₂Se₃ by over half.", "The gradients are those of the magnetic state, whose order, uneven filling of the orbitals or slight distortion can give a site a gradient or an asymmetry that the structure's symmetry forbids. Where it makes a site's atoms differ, the largest is given. An NQR line leaves out the hyperfine field of that order, which would split it.", "The remaining notes are on the crystal's structure and ground state.", "r²SCAN leaves the 4f electron of trivalent Ce at the Fermi level, which can make an insulator a metal. A partly filled 4f shell has several states in r²SCAN, and a calculation can end in one that is up to 0.1 eV per atom above the lowest.", "Beside the open 4f shell of trivalent Ce, Eu or Yb, the gap in r²SCAN+rVV10 usually opens at the 4f levels, and was 4 to 8 times too narrow in our tests on five oxides.", "r²SCAN+rVV10 can choose the wrong magnetic order, or give one to a crystal that really has none."], "caution": "The crystal's structure or ground state is in some doubt; see the notes after the results.", "values": {"sites": {"K": {"Vzz_1e21_V_per_m2": -0.69, "asymmetry": 0.0, "Vzz_axis": "along c", "isotope": "39K", "quadrupole_coupling_size_MHz": 1.0, "highest_NQR_line_MHz": 0.502}, "Ce": {"Vzz_1e21_V_per_m2": null}, "Se": {"Vzz_1e21_V_per_m2": 54.1, "asymmetry": 0.08}}}, "structure": {"origin_choice": 2, "cell": {"a": 6.372, "c": 8.245}, "sites": [["K", "2a", 0.25, 0.25, 0], ["Ce", "2b", 0.25, 0.25, 0.5], ["Se", "8m", 0.1169, 0.8831, 0.2827]], "relaxed_in": "r²SCAN+rVV10", "starting_structure": "a calculated one from the Materials Project"}, "ground_state": {"method": "r²SCAN+rVV10", "program": "dft", "energy_above_hull_meV_per_atom": 21, "magnetic_order": "antiferromagnetic", "kind_of_order_is_decided_in_this_method": false}, "notes_on_the_results": {"notes": ["In 10²¹ V/m², Vzz comes out as +2.04 (asymmetry 0.01) at Ce. That isn't given as a value, since the f shell may be partly filled, and this calculation can't be relied on for which of its orbitals are filled.", "The remaining notes are on the crystal's structure and ground state.", "The magnetic order is undecided, since the lowest states are too close to rank with confidence.", "The gap depends on the order: in r²SCAN+rVV10 and on the same k-points, another state, with a net moment of 1.0 μB per formula unit, has a gap that is 0.16 eV narrower."]}, "run_times": {"this_property": ["r²SCAN+rVV10 single point with electric field gradients (24 atoms, 4×4×4 k-mesh, spin-polarised): 16 min on 16 vCPUs (AMD EPYC)."]}}